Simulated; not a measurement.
{"title": "On fluorinated α-Al₂O₃(0001), with 15.3 F per nm², AlH(CH₃)₂ hands one H to one Al atom, and leaves with one of the surface's halogen atoms", "sort": "barrier of a ligand exchange", "process": "A model of a step in thermal atomic layer etching. Materials and reagents are varied systematically, so this pair needn't be a known or workable etch.", "equation": "F* + AlH(CH₃)₂ → H* + AlF(CH₃)₂", "notation": "A star marks what is bound to the surface. Each gas is the one written molecule, though some would condense or form dimers, as those of Al and Ga do strongly.", "surface": "fluorinated α-Al₂O₃(0001), with 15.3 F per nm². The reacting atom is one of the top Al atoms, chosen for its bonds to F. It starts with 3 O and 3 F as neighbours, of which no F is terminal. Only paths that hand the ligand to that atom were searched.", "series": [{"series": "On fluorides and fluorinated surfaces, AlH(CH₃)₂ hands one H to a metal atom, and leaves with one of the surface's halogen atoms", "what_changes": "the surface", "here": "fluorinated α-Al₂O₃(0001), with 15.3 F per nm²"}, {"series": "On surfaces of Al₂O₃ that end in a halide, AlH(CH₃)₂ hands one H to a metal atom, and leaves with one of the surface's halogen atoms", "what_changes": "the face or the site", "here": "fluorinated α-Al₂O₃(0001), with 15.3 F per nm²"}, {"series": "On fluorinated α-Al₂O₃(0001), with 15.3 F per nm², a reagent hands one H to one Al atom, and leaves with one of the surface's halogen atoms", "what_changes": "the reagent", "here": "AlH(CH₃)₂"}, {"series": "On fluorinated α-Al₂O₃(0001), with 15.3 F per nm², Al(CH₃)₂L hands one L to one Al atom, and leaves with one of the surface's halogen atoms", "what_changes": "the ligand L", "here": "H"}], "method": {"slab": "The slab was cut from the bulk crystal, with 4 Al–O₃–Al layers, of which the lowest is held. Each outer Al and its three O were replaced by three F. Its back has the same ending, which is held too. For this record DFT relaxed all but the 28 held atoms of the slab's 126 (Al₄₂O₄₂F₄₂), in a periodic cell of 12.58 by 12.58 Å at 120° (1.37 nm²) that is 22.5 Å high.", "dft": "Plane-wave PAW DFT, with a cutoff of 570 eV (around which the plane waves fade out), the Γ point alone, Gaussian smearing of 0.02 eV and a dipole correction. Each gas is one molecule in a box, at the same cutoff. Structures were converged on r²SCAN+rVV10's own forces, to 0.03 eV/Å unless a doubt says otherwise, by our optimiser, in which a learned potential only chooses the next point. Each energy is then a single point with a search for lower electronic states, magnetic ones included. The values in HSE06-D3(BJ), rev-vdW-DF2, RPBE and ωB97M-V are such single points on r²SCAN+rVV10's structures, and not those methods' own minima or saddles. RPBE has no dispersion term, so can put a state that dispersion binds, as it does a large adsorbed molecule, far too high.", "search": "Paths were searched with the potential PET-MAD (PET-MAD-S 1.6, learned from r²SCAN without spin), with D3(BJ) added. From 16 choices of reacting atoms it relaxed 213 poses with the bonds half made, tried to climb from 39 of them to saddles, and drove the bonds from 20 other starts, and found 21 paths, repeats included. The choices were of these sorts: Al goes to a bridging F of the same Al atom; Al goes to a bridging F that isn't bonded to that Al atom. One of the lowest paths was then tried in DFT. Each saddle has a negative curvature in DFT, and was followed down on both sides. A lower path, or another reaction altogether, may exist. Any barrier between the gas and the path's start wasn't searched for in DFT. Where a path's products lie above its saddle, it was ranked mostly by their energy in the potential. The potential also searched for deeper bound states, from about 30 starts in which the ligand had already passed. By the potential, none was deep enough for its rise to the products to exceed the path's largest.", "zero_point_terms": "They are harmonic, from the vibrations of 18 atoms at and around the reacting bonds, with all the others held.", "warnings": "The optimiser's points go through the program's interface for dynamics, which can warn of a trajectory's energy whenever the search jumps to an unrelated structure. A real change of electronic state at a given structure shows against its single point, and is then listed as a doubt."}, "known_errors": ["This sort missed our check against the temperatures at which chlorosilanes begin to exchange Cl for F on fluoride powders, which tests only an order. Over 14 cases, the path's highest point over the free reagent in r²SCAN+rVV10 put 16 of 22 like pairs (73%) in the measured order, where the mark was 75% and chance gives 50%. No other reagent or sort of surface was tested. Si(CH₃)₄, which doesn't react, lay above SiCl₄ on 5 of the 5 fluorides that have both values, where the mark was 5 of 6. No single step's measured barrier was found.", "A search with twice the effort and another seed led DFT to a highest saddle or a product over 0.1 eV lower in 8 of 28 repeated cases (by up to 1.19 eV), and to another sort of outcome in 3. On bare oxides alone, it found a lower one in 4 of 7. A finer k-mesh changed 14 cases' energies by 0.003 eV on average (0.4% of their mean size), and by at most 0.01.", "Molecules and crystals passed our check of the changes between like cases, against measured or tabulated enthalpies, which include the vibrations that these energies lack. r²SCAN+rVV10's mean errors, with their shares of the enthalpies' mean size, were 0.17 eV (5%) for 19 sublimations of halides, 0.10 eV (9%) for 13 gaseous dimers and adducts, 0.31 eV (33%) for 9 gas reactions that each exchange two to four F for Cl (half of it from InF₃ alone) and 0.33 eV (35%) for 4 reactions that form gaseous acetylacetonates. In the first two groups its values mostly lie above the enthalpies. On r²SCAN+rVV10's structures the four shares were 4, 8, 50 and 52% in HSE06-D3(BJ); 11, 10, 39 and 46% in rev-vdW-DF2; 43, 42, 41 and 53% in RPBE; 4, 5, 35 and 24% in ωB97M-V.", "Energies are electronic ones, extrapolated to no smearing, with no zero-point, thermal or entropy terms and no spin–orbit coupling. They hold for this slab and coverage, and the slab's size wasn't varied for this case."], "doubts": ["Its metal atoms are sixfold, under a closed layer of bridging F, so it's probably far less reactive than a rough fluorinated surface.", "Some of these results are doubtful; see the notes after them."], "reacting_bonds": {"site_and_mechanism": "Al goes to a bridging F of the same Al atom", "bonds_to_form": ["H128–Al104", "Al127–F116"], "bonds_to_break": ["Al127–H128"], "bonds_free_to_break_or_stay": ["F116–Al104"]}, "outcome": "One saddle was found on the path.", "values": [{"quantity": "barrier", "definition": "The energy of the saddle less that of intermediate 1.", "eV": {"r²SCAN+rVV10": 1.64, "HSE06-D3(BJ)": 1.62, "rev-vdW-DF2": 1.65, "RPBE": 1.84, "ωB97M-V": 1.67}, "agreement": "The slab's 4 methods with dispersion span 0.05 eV, or 3% of r²SCAN+rVV10's value.", "zero_point_term_to_add_eV": {"r²SCAN+rVV10": 0.03}}, {"quantity": "saddle's energy from the gas", "definition": "The energy of the saddle less that of the reactants apart. It's negative where the saddle lies below the gas's level.", "eV": {"r²SCAN+rVV10": 1.25, "HSE06-D3(BJ)": 1.16, "rev-vdW-DF2": 1.33, "RPBE": 2.07, "ωB97M-V": 1.26}, "agreement": "The slab's 4 methods with dispersion agree on the sign, and span 0.17 eV, or 14% of r²SCAN+rVV10's value. RPBE, without dispersion, has the same sign as r²SCAN+rVV10.", "zero_point_term_to_add_eV": {"r²SCAN+rVV10": 0.08}}, {"quantity": "reverse barrier", "definition": "The energy of the saddle less that of intermediate 2. Each method takes its own largest such value, among the sound states that it calculated, so in RPBE it's from the path's end to the saddle.", "eV": {"r²SCAN+rVV10": 1.48, "HSE06-D3(BJ)": 1.55, "rev-vdW-DF2": 1.58, "RPBE": 1.95, "ωB97M-V": 1.51}, "agreement": "The slab's 4 methods with dispersion span 0.10 eV, or 7% of r²SCAN+rVV10's value.", "zero_point_term_to_add_eV": {"r²SCAN+rVV10": -0.03}}, {"quantity": "largest rise", "definition": "Each method's own largest rise from one state to a later one, between the reactants and the products, among the states that it calculated. In r²SCAN+rVV10 it's from intermediate 1 to the saddle.", "eV": {"r²SCAN+rVV10": 1.64, "HSE06-D3(BJ)": 1.62, "rev-vdW-DF2": 1.65, "RPBE": 2.07, "ωB97M-V": 1.67}, "agreement": "The slab's 4 methods with dispersion span 0.05 eV, or 3% of r²SCAN+rVV10's value.", "zero_point_term_to_add_eV": {"r²SCAN+rVV10": 0.03}}, {"quantity": "adsorption energy", "definition": "The energy of intermediate 1 less that of the reactants apart. It's negative where the gas binds, before it reacts. Only places near the reacting sites were searched.", "eV": {"r²SCAN+rVV10": -0.39, "HSE06-D3(BJ)": -0.46, "rev-vdW-DF2": -0.32, "RPBE": 0.23, "ωB97M-V": -0.41}, "agreement": "The slab's 4 methods with dispersion agree on the sign, and span 0.14 eV, or 36% of r²SCAN+rVV10's value. RPBE, without dispersion, has the opposite sign to r²SCAN+rVV10.", "zero_point_term_to_add_eV": {"r²SCAN+rVV10": 0.05}}, {"quantity": "reaction energy", "definition": "The energy of the products apart less that of the reactants apart. It's negative where the step releases energy. The surface after was relaxed from this path's end, and may not be in its lowest form.", "eV": {"r²SCAN+rVV10": 0.25, "HSE06-D3(BJ)": 0.14, "rev-vdW-DF2": 0.1, "RPBE": -0.09, "ωB97M-V": 0.24}, "agreement": "The slab's 4 methods with dispersion agree on the sign, and span 0.15 eV, or 60% of r²SCAN+rVV10's value. RPBE, without dispersion, has the opposite sign to r²SCAN+rVV10.", "zero_point_term_to_add_eV": {"r²SCAN+rVV10": 0.06}}, {"quantity": "reaction energy before anything leaves", "definition": "The energy of the path's end less that of the reactants apart.", "eV": {"r²SCAN+rVV10": -0.15, "HSE06-D3(BJ)": -0.31, "rev-vdW-DF2": -0.21, "RPBE": 0.12, "ωB97M-V": -0.17}, "agreement": "The slab's 4 methods with dispersion agree on the sign, and span 0.16 eV, or 107% of r²SCAN+rVV10's value. RPBE, without dispersion, has the opposite sign to r²SCAN+rVV10.", "zero_point_term_to_add_eV": {"r²SCAN+rVV10": 0.09}}, {"quantity": "desorption energy of what leaves", "definition": "The energy of the products apart less that of the path's end. It includes the surface's relaxation afterwards, and no barrier to it was searched for.", "eV": {"r²SCAN+rVV10": 0.4, "HSE06-D3(BJ)": 0.46, "rev-vdW-DF2": 0.31, "RPBE": -0.21, "ωB97M-V": 0.41}, "agreement": "The slab's 4 methods with dispersion agree on the sign, and span 0.15 eV, or 38% of r²SCAN+rVV10's value. RPBE, without dispersion, has the opposite sign to r²SCAN+rVV10.", "zero_point_term_to_add_eV": {"r²SCAN+rVV10": -0.04}}], "rate_constants": {"about": "log₁₀ of rates in s⁻¹ over one saddle at one site, by harmonic transition-state theory. Each takes its method's energies, and r²SCAN+rVV10's quantum vibrations of the atoms that the zero-point terms cover, with those under 50 cm⁻¹ raised to that. The spread is that of the methods with dispersion. It isn't the whole error, since tunnelling, other paths, anharmonic motion and the other atoms' entropy are left out. None is given where a barrier is too low for the theory, or from a molecule that the method binds by under 3kT. They haven't been checked against measurements, and aren't rates of growth or etching.", "tables": [{"of": "From the gas over the saddle. It's for a free site and an ideal gas at 1 Torr, and holds while adsorbed molecules mostly desorb again. None is given where they would mostly fill the site.", "rates": [{"celsius": 150, "log10_per_second": {"r²SCAN+rVV10": -15.5, "HSE06-D3(BJ)": -14.5, "rev-vdW-DF2": -16.5, "RPBE": -25.4, "ωB97M-V": -15.6}, "spread_in_decades": 2.0}, {"celsius": 250, "log10_per_second": {"r²SCAN+rVV10": -12.4, "HSE06-D3(BJ)": -11.6, "rev-vdW-DF2": -13.2, "RPBE": -20.4, "ωB97M-V": -12.5}, "spread_in_decades": 1.6}, {"celsius": 350, "log10_per_second": {"r²SCAN+rVV10": -10.3, "HSE06-D3(BJ)": -9.5, "rev-vdW-DF2": -10.9, "RPBE": -16.9, "ωB97M-V": -10.3}, "spread_in_decades": 1.4}]}, {"of": "From intermediate 1 over the saddle. The molecule can desorb instead, so this doesn't rank gases by how readily they react.", "rates": [{"celsius": 150, "log10_per_second": {"r²SCAN+rVV10": -7.6, "HSE06-D3(BJ)": -7.4, "rev-vdW-DF2": -7.7, "RPBE": null, "ωB97M-V": -8.0}, "spread_in_decades": 0.6}, {"celsius": 250, "log10_per_second": {"r²SCAN+rVV10": -3.8, "HSE06-D3(BJ)": -3.6, "rev-vdW-DF2": -3.9, "RPBE": null, "ωB97M-V": -4.1}, "spread_in_decades": 0.5}, {"celsius": 350, "log10_per_second": {"r²SCAN+rVV10": -1.2, "HSE06-D3(BJ)": -1.1, "rev-vdW-DF2": -1.3, "RPBE": null, "ωB97M-V": -1.5}, "spread_in_decades": 0.4}]}, {"of": "Backwards from intermediate 2 over the saddle. The molecule can desorb instead, so this doesn't rank gases by how readily they react.", "rates": [{"celsius": 150, "log10_per_second": {"r²SCAN+rVV10": -4.9, "HSE06-D3(BJ)": -5.7, "rev-vdW-DF2": -6.1, "RPBE": null, "ωB97M-V": -5.2}, "spread_in_decades": 1.2}, {"celsius": 250, "log10_per_second": {"r²SCAN+rVV10": -1.5, "HSE06-D3(BJ)": -2.2, "rev-vdW-DF2": -2.5, "RPBE": null, "ωB97M-V": -1.8}, "spread_in_decades": 1.0}, {"celsius": 350, "log10_per_second": {"r²SCAN+rVV10": 0.7, "HSE06-D3(BJ)": 0.2, "rev-vdW-DF2": -0.1, "RPBE": null, "ωB97M-V": 0.5}, "spread_in_decades": 0.8}]}]}, "notes": ["Where two minima follow each other on the path, the saddle between them wasn't located. They can differ in conformation or in bonding."], "states": {"about": "All of these are r²SCAN+rVV10's, unless a key names another method. An atom's number is its place in the cell, and a bonded neighbour is any atom within about 1.3 times the sum of the covalent radii, which at a saddle can be a mere contact. Energies count from the surface before the step, with any arriving gas far away. An imaginary wavenumber is from DFT's curvature along a direction that the optimiser's model gave, so its size is a lower limit. Stiff vibrations are the harmonic ones above 1300 cm⁻¹, of the atoms around the reacting bonds alone. A slab's gap and edges are those of the whole thin slab at its k-points, surface states and underside included, so they aren't the material's own. Where a molecule has no bound empty level, its LUMO is a state of its box. The dipole is the whole cell's, and is positive where its positive end is on top. A bond is called parted once it's over a fifth longer than at first, so its atoms can still be bonded neighbours.", "in_order": [{"state": "the surface before the step", "is": "a minimum", "lengths_Å": {"F116–Al104": 1.76}, "bonded_neighbours_Å": {"Al104": "F113 1.76, F116 1.76, F120 1.76, O79 1.92, O74 1.92, O73 1.92", "F116": "Al104 1.76, Al96 1.84"}, "bader_charges_e": {"Al104": 2.62, "F116": -0.89}, "gap_eV": {"r²SCAN+rVV10": 7.71, "HSE06-D3(BJ)": 8.7}, "band_edges_from_the_vacuum_eV": {"r²SCAN+rVV10": {"highest_filled": -9.32, "lowest_empty": -1.61}, "HSE06-D3(BJ)": {"highest_filled": -10.19, "lowest_empty": -1.5}}, "dipole_e_Å": -0.04}, {"state": "the arriving gas", "is": "a molecule of AlC₂H₇", "lengths_Å": {"Al127–H128": 1.59}, "bonded_neighbours_Å": {"Al127": "H128 1.59, C133 1.95, C129 1.95", "H128": "Al127 1.59"}, "bader_charges_e": {"Al127": 2.32, "H128": -0.77}, "homo_lumo_gap_eV": {"r²SCAN+rVV10": 5.52, "HSE06-D3(BJ)": 6.16}}, {"state": "the path's start", "is": "a minimum", "energy_eV": -0.37, "lengths_Å": {"H128–Al104": 3.32, "Al127–F116": 2.6, "Al127–H128": 1.59, "F116–Al104": 1.78}}, {"state": "intermediate 1", "is": "a minimum", "energy_eV": -0.39, "lengths_Å": {"H128–Al104": 3.22, "Al127–F116": 2.53, "Al127–H128": 1.59, "F116–Al104": 1.78}, "bonded_neighbours_Å": {"Al104": "F120 1.75, F113 1.75, F116 1.78, O73 1.92, O79 1.92, O74 1.93", "F116": "Al104 1.78, Al96 1.89", "Al127": "H128 1.59, C129 1.95, C133 1.95", "H128": "Al127 1.59"}, "bader_charges_e": {"Al104": 2.62, "F116": -0.91, "Al127": 2.34, "H128": -0.76}, "gap_eV": {"r²SCAN+rVV10": 4.86, "HSE06-D3(BJ)": 5.59}, "dipole_e_Å": -0.17}, {"state": "the saddle", "is": "a saddle", "energy_eV": 1.25, "lengths_Å": {"H128–Al104": 1.55, "Al127–F116": 1.74, "Al127–H128": 1.72, "F116–Al104": 3.33}, "angles_deg": {"Al127–H128–Al104": 159, "F116–Al104–H128": 23, "H128–Al127–F116": 71, "Al104–F116–Al127": 71}, "imaginary_wavenumber_per_cm": 169, "bonded_neighbours_Å": {"Al104": "H128 1.55, F113 1.77, F120 1.79, O73 1.88, O74 1.94, O79 1.95", "F116": "Al127 1.74, Al96 2.24", "Al127": "H128 1.72, F116 1.74, C129 1.94, C133 1.94", "H128": "Al104 1.55, Al127 1.72"}, "bader_charges_e": {"Al104": 2.57, "F116": -0.91, "Al127": 2.42, "H128": -0.8}, "gap_eV": {"r²SCAN+rVV10": 4.99, "HSE06-D3(BJ)": 5.77}, "dipole_e_Å": -0.04, "other_bonds_since_the_reactants": "Al96–F116 parted"}, {"state": "intermediate 2", "is": "a minimum", "energy_eV": -0.24, "lengths_Å": {"H128–Al104": 1.66, "Al127–F116": 1.67, "Al127–H128": 3.36, "F116–Al104": 5.69}, "bonded_neighbours_Å": {"Al104": "H128 1.66, F113 1.76, F120 1.76, O79 1.92, O74 1.92, O73 1.96", "F116": "Al127 1.67", "Al127": "F116 1.67, F115 2.34, C133 1.94, C129 1.94", "H128": "Al104 1.66, Al96 1.75"}, "bader_charges_e": {"Al104": 2.58, "F116": -0.89, "Al127": 2.44, "H128": -0.79}, "gap_eV": {"r²SCAN+rVV10": 5.09, "HSE06-D3(BJ)": 5.85}, "dipole_e_Å": -0.14, "other_bonds_since_the_reactants": "Al96–H128 and F115–Al127 formed, and Al96–F116 parted"}, {"state": "the path's end", "is": "a minimum", "energy_eV": -0.15, "lengths_Å": {"H128–Al104": 1.67, "Al127–F116": 1.67, "Al127–H128": 2.82, "F116–Al104": 3.0}, "bonded_neighbours_Å": {"Al104": "H128 1.67, F113 1.76, F120 1.76, O74 1.93, O79 1.94, O73 1.98", "F116": "Al127 1.67", "Al127": "F116 1.67, C129 1.94, C133 1.94", "H128": "Al104 1.67, Al96 1.76"}, "bader_charges_e": {"Al104": 2.59, "F116": -0.9, "Al127": 2.41, "H128": -0.79}, "gap_eV": {"r²SCAN+rVV10": 5.43, "HSE06-D3(BJ)": 6.18}, "dipole_e_Å": 0.11, "other_bonds_since_the_reactants": "Al96–H128 formed, and Al96–F116 parted"}, {"state": "the surface after the step", "is": "a minimum", "lengths_Å": {"H128–Al104": 1.66}, "stiff_vibrations_per_cm": [1371, 1732], "bonded_neighbours_Å": {"Al104": "H128 1.66, F113 1.76, F120 1.77, O74 1.91, O79 1.92, O73 1.96", "H128": "Al104 1.66, Al96 1.77"}, "bader_charges_e": {"Al104": 2.58, "H128": -0.78}, "gap_eV": {"r²SCAN+rVV10": 7.57, "HSE06-D3(BJ)": 8.42}, "band_edges_from_the_vacuum_eV": {"r²SCAN+rVV10": {"highest_filled": -9.09, "lowest_empty": -1.52}, "HSE06-D3(BJ)": {"highest_filled": -9.82, "lowest_empty": -1.4}}, "dipole_e_Å": 0.0, "other_bonds_since_the_reactants": "Al96–H128 formed"}, {"state": "the leaving gas", "is": "a molecule of AlC₂H₆F", "lengths_Å": {"Al127–F116": 1.66}, "bonded_neighbours_Å": {"F116": "Al127 1.66", "Al127": "F116 1.66, C129 1.94, C133 1.94"}, "bader_charges_e": {"F116": -0.89, "Al127": 2.41}, "homo_lumo_gap_eV": {"r²SCAN+rVV10": 6.15, "HSE06-D3(BJ)": 6.69}}]}, "structures": {"about": "Positions in Å of the reacting groups and the atoms that hold them, with the vacuum along +z. The minima and saddles are r²SCAN+rVV10's. The slab is periodic in its plane, so two bonded atoms may be printed a cell apart.", "the path's start": "O73 1.11 0.96 10.24; O74 0.27 -1.44 10.25; O79 -1.38 0.48 10.25; Al96 -0.90 -2.60 11.15; Al104 0.01 0.01 11.49; F113 1.53 -0.32 12.30; F116 -1.04 -1.15 12.34; F120 -0.49 1.47 12.31; Al127 -1.22 -1.09 14.93; H128 0.21 -0.41 14.78; C129 -2.80 0.03 15.15; H130 -2.64 1.08 14.90; H131 -3.66 -0.33 14.58; H132 -3.11 -0.01 16.21; C133 -1.34 -3.01 15.29; H134 -0.60 -3.61 14.77; H135 -1.17 -3.17 16.36; H136 -2.33 -3.42 15.07", "the saddle": "O73 1.15 0.97 10.21; O74 0.24 -1.45 10.38; O79 -1.37 0.49 10.27; Al96 -0.93 -2.70 11.23; Al104 0.09 0.12 11.51; F113 1.63 -0.26 12.30; F116 -1.75 -2.07 13.22; F120 -0.35 1.71 12.20; Al127 -1.03 -0.95 14.33; H128 -0.71 -0.44 12.72; C129 -2.30 0.26 15.17; H130 -2.01 1.31 15.04; H131 -3.31 0.16 14.75; H132 -2.37 0.08 16.24; C133 0.57 -1.65 15.17; H134 1.43 -1.70 14.49; H135 0.87 -1.07 16.05; H136 0.39 -2.67 15.52", "the path's end": "O73 1.10 0.95 10.25; O74 0.29 -1.45 10.21; O79 -1.40 0.47 10.25; Al96 -0.89 -2.57 11.12; Al104 -0.03 -0.06 11.52; F113 1.52 -0.35 12.29; F116 -0.15 -0.49 14.48; F120 -0.50 1.44 12.32; Al127 -1.12 -1.75 14.97; H128 -1.04 -1.19 12.21; C129 -2.99 -1.31 15.24; H130 -3.31 -0.48 14.60; H131 -3.66 -2.16 15.06; H132 -3.15 -1.00 16.28; C133 -0.26 -3.44 15.37; H134 0.80 -3.43 15.13; H135 -0.36 -3.69 16.43; H136 -0.73 -4.25 14.81"}, "notes_on_the_results": {"doubts": ["The potential also found a route to the products apart with no saddle, whose top it puts at +0.6 eV, so the gas may be able to leave without crossing this one."]}, "run_times": ["search for a molecule's low forms with the learned potential OrbMol-v2, 2 runs (10 atoms): 14 to 18 s each on 8 vCPUs (AMD EPYC, Intel Xeon).", "search for the step's paths with the learned potential PET-MAD and D3(BJ) (136 atoms): 3,592 s on 16 vCPUs (AMD EPYC).", "r²SCAN+rVV10 relaxation, with the learned potential PET-MAD choosing the steps, 6 runs (126 to 136 atoms): 30 to 163 s each on 16 vCPUs (AMD EPYC, Intel Xeon).", "r²SCAN+rVV10 single point, with a search for lower electronic states, 11 runs (126 to 136 atoms): 41 to 125 s each on 16 vCPUs (AMD EPYC, AMD EPYC 9755, Intel Xeon, Intel Xeon Platinum 8488C).", "r²SCAN+rVV10 relaxation of a molecule in the DFT code, with the learned potential PET-MAD choosing the steps, 3 runs (10 atoms): 21 to 84 s each on 8 vCPUs (AMD EPYC, Intel Xeon).", "r²SCAN+rVV10 single point of a molecule in the DFT code, with a search for lower electronic states, 5 runs (10 atoms): 26 to 62 s each on 8 vCPUs (AMD EPYC, AMD EPYC 9755).", "r²SCAN+rVV10 search for saddles and their ends in the DFT code, with the learned potential PET-MAD choosing the steps (136 atoms): 2,546 s on 16 vCPUs (AMD EPYC).", "rev-vdW-DF2 single point of a molecule in the DFT code, with a search for lower electronic states, 4 runs (10 atoms): 22 to 37 s each on 8 vCPUs (AMD EPYC, AMD EPYC 9755).", "RPBE single point of a molecule in the DFT code, with a search for lower electronic states, 4 runs (10 atoms): 12 to 24 s each on 8 vCPUs (AMD EPYC, AMD EPYC 9755).", "HSE06-D3(BJ) single point of a molecule in the DFT code, with a search for lower electronic states, 4 runs (10 atoms): 26 to 53 s each on 8 vCPUs (AMD EPYC, AMD EPYC 9755).", "ωB97M-V single point of a molecule in the DFT code, with a search for lower electronic states, 3 runs (10 atoms): 65 to 211 s each on 8 vCPUs (AMD EPYC, Intel Xeon).", "rev-vdW-DF2 single point, with a search for lower electronic states, 4 runs (126 to 136 atoms): 29 to 50 s each on 16 vCPUs (AMD EPYC).", "RPBE single point, with a search for lower electronic states, 4 runs (126 to 136 atoms): 21 to 62 s each on 16 vCPUs (AMD EPYC, Intel Xeon).", "HSE06-D3(BJ) single point, with a search for lower electronic states, 2 runs (126 atoms): 12 to 16 s each on one H200.", "ωB97M-V single point, with a search for lower electronic states (126 atoms): 22 s on one H100.", "rev-vdW-DF2 single points on 4 structures in the DFT code, with a search for lower electronic states (136 atoms): 245 s on 16 vCPUs (AMD EPYC 9755).", "RPBE single points on 4 structures in the DFT code, with a search for lower electronic states (136 atoms): 190 s on 16 vCPUs (Intel Xeon Platinum 8488C).", "HSE06-D3(BJ) single points on 4 structures in the DFT code, with a search for lower electronic states (136 atoms): 68 s on one H100.", "ωB97M-V single points on 4 structures in the DFT code, with a search for lower electronic states (136 atoms): 93 s on one H100.", "r²SCAN+rVV10 force constants by finite differences in the DFT code, 6 runs (126 to 136 atoms): 279 to 1,396 s each on 16 vCPUs (AMD EPYC, AMD EPYC 9755, Intel Xeon).", "r²SCAN+rVV10 force constants by finite differences in the DFT code, 2 runs (10 atoms): 249 to 776 s each on 8 vCPUs (AMD EPYC, Intel Xeon).", "HSE06-D3(BJ) single point, with a search for lower electronic states, 2 runs (126 to 136 atoms): 251 to 309 s each on 16 vCPUs (Intel Xeon).", "ωB97M-V single point, with a search for lower electronic states, 2 runs (126 to 136 atoms): 827 to 1,215 s each on 16 vCPUs (Intel Xeon).", "search for bound states with the learned potential PET-MAD and D3(BJ) (136 atoms): 416 s on 16 vCPUs (Intel Xeon).", "ωB97M-V single point, with a search for lower electronic states (126 atoms): 25 s on one H200.", "search for low forms with the learned potential PET-MAD and D3(BJ) (126 atoms): 1,473 s on 16 vCPUs (AMD EPYC).", "r²SCAN+rVV10 relaxation of a molecule in the DFT code, with the learned potential OrbMol-v2 choosing the steps, 2 runs (10 atoms): 28 to 42 s each on 16 vCPUs (AMD EPYC).", "a run of the DFT code that needed more memory (10 atoms): 49 s on 8 vCPUs (AMD EPYC).", "ωB97M-V single point of a molecule in the DFT code, with a search for lower electronic states (10 atoms): 19 s on one H200."]}